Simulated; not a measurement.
{"formula": "Ba2AlZrS5", "space_group": "Cmc2_1", "property": "relaxed structure and formation energy", "method": {"name": "r²SCAN+rVV10", "program": "dft"}, "notes": ["A learned potential took the relaxation's first steps, and DFT finished it. No distortion of lower symmetry was looked for, except any that an order of spins or orbitals brings, so the crystal may be unstable against one.", "The hull is built from a list of measured and predicted phases of these elements, in the same method. Most of those were relaxed by a learned potential and then loosely by DFT, which in a few left the potential's cell as it was.", "In our tests the cohesive energies of 22 transition metals missed by 0.4 eV per atom on average, and a compound carries its elements' errors in proportion.", "The states at the Fermi level are averaged over about 0.1 eV.", "A label such as Ba1 counts that element's sites, in the structure's order.", "The formation energy is relative to bcc Ba, fcc Al, ω-Zr (lower in r²SCAN+rVV10 than its usual form) and orthorhombic S₈.", "Our list of phases has no other structure of this formula, so none was compared."], "caution": "Some of these results are doubtful; see the notes after them.", "values": {"formation_energy_eV_per_atom": -1.977, "energy_above_hull_meV_per_atom": 73, "cohesive_energy_eV_per_atom": 5.26, "band_gap_eV": 0.0, "states_at_fermi_level_per_eV_per_atom": 0.25, "unenhanced_sommerfeld_coefficient_mJ_per_K2_per_mol_of_atoms": 0.59, "density_g_per_cm3": 4.12, "volume_Å3_per_atom": 24.75, "magnetic_order": "ferromagnetic", "kind_of_order_is_decided_in_this_method": false, "net_moment_μB_per_formula_unit": 0.4, "dimensions_of_bonding": 3, "is_polar": true, "nearest_neighbours_Å": {"Al–S": 2.19, "Zr–S": 2.48, "Ba–S": 3.1}, "neighbours": {"Ba1": "8 S at 3.10 to 3.62 Å", "Ba2": "7 S at 3.10 to 3.30 Å [1 more S at 4.05 Å]", "Al": "4 S (1 at 2.19, 1 at 2.30 and 2 at 2.33 Å) [AlS₄ tetrahedron, angles 103 to 115°]", "Zr": "6 S at 2.48 to 2.81 Å [ZrS₆ octahedron, uneven bonds, angles 82 to 98°]", "S1": "2 Al at 2.33 Å (114° apart), 1 Zr at 2.81 Å and 1 Ba at 3.62 Å", "S2": "2 Zr at 2.59 Å (98° apart) and 3 Ba (2 at 3.10 and 1 at 3.13 Å)", "S3": "1 Al at 2.30 Å, 2 Zr at 2.71 Å and 3 Ba (1 at 3.30 and 2 at 3.37 Å)", "S4": "1 Zr at 2.48 Å and 4 Ba (2 at 3.10 and 2 at 3.13 Å)", "S5": "1 Al at 2.19 Å and 4 Ba (2 at 3.11 and 2 at 3.15 Å)"}, "shortest_distances_of_other_pairs_Å": {"Al–Zr": 3.47, "Ba–Al": 3.86, "Ba–Ba": 3.91, "Al–Al": 3.91, "Zr–Zr": 3.91, "Ba–Zr": 3.98}, "lowest_mixture_of_other_formulas": [{"formula": "Ba2Al2S5", "space_group": "C2/c", "share_of_atoms": 0.333, "formation_energy_eV_per_atom": -1.918, "structure_is_by_analogy": true}, {"formula": "Ba5Al2S8", "space_group": "Cmce", "share_of_atoms": 0.278, "formation_energy_eV_per_atom": -2.154, "structure_is_by_analogy": true}, {"formula": "BaZrS3", "space_group": "Pnma", "share_of_atoms": 0.278, "formation_energy_eV_per_atom": -2.162, "structure_is_from": "the Materials Project"}, {"formula": "ZrS", "space_group": "P-6m2", "share_of_atoms": 0.111, "formation_energy_eV_per_atom": -1.906, "structure_is_by_analogy": true}], "energy_above_that_mixture_meV_per_atom": 73}, "structure": {"cell": {"a": 3.906, "b": 17.693, "c": 12.892}, "sites": [["Ba", "4a", 0, 0.1209, 0], ["Ba", "4a", 0, 0.1353, 0.3692], ["Al", "4a", 0, 0.4411, 0.2559], ["Zr", "4a", 0, 0.2063, 0.6621], ["S", "4a", 0, 0.0475, 0.659], ["S", "4a", 0, 0.2965, 0.0304], ["S", "4a", 0, 0.3158, 0.3051], ["S", "4a", 0, 0.3457, 0.6813], ["S", "4a", 0, 0.5007, 0.4048]], "relaxed_in": "r²SCAN+rVV10", "before_relaxation": {"source": "a calculated one from the Alexandria database", "space_group": "Cmc2_1", "cell": {"a": 3.942, "b": 18.017, "c": 13.054}, "sites": [["Ba", "4a", 0, 0.1232, 0], ["Ba", "4a", 0, 0.1332, 0.3701], ["Al", "4a", 0, 0.4372, 0.2577], ["Zr", "4a", 0, 0.2069, 0.6617], ["S", "4a", 0, 0.0512, 0.6619], ["S", "4a", 0, 0.2979, 0.0306], ["S", "4a", 0, 0.3139, 0.305], ["S", "4a", 0, 0.3444, 0.6815], ["S", "4a", 0, 0.4982, 0.4043]]}}, "notes_on_the_results": {"notes": ["Through its 8 S, Ba1 shares faces with 2 Ba, edges with 4 Ba, 2 Al and 3 Zr, and corners with 4 Ba, 2 Al and 3 Zr. Through its 7 S, Ba2 shares faces with 2 Ba, edges with 4 Ba and 3 Zr, and corners with 4 Ba, 3 Al and 2 Zr. Through its 4 S, Al shares edges with 2 Ba and 2 Zr, and corners with 5 Ba and 2 Al (Al–S–Al 114°). Through its 6 S, Zr shares edges with 6 Ba, 2 Al and 2 Zr, and corners with 5 Ba.", "The magnetic order is undecided, since the lowest states are too close to rank with confidence. DFT often gives a metal weak moments that the real one lacks, so this one's may not be real.", "Its electrons could fill whole bands, but these overlap the next by at least 1.02 eV."], "on_the_method": {"known_error": "On compounds with a large volume per atom in our tests, it missed measured formation enthalpies by 0.06 eV per atom and volumes by 1.7% on average. Its competing phases and elements may have used any of our builds. Put on one zero, their energies agreed within 0.13 meV per atom in nine of ten, but about one magnetic run in fifty ended in another state."}}, "run_times": {"relaxation_and_ground_state": ["The learned potential PET-MAD, first guess at the structure, which DFT may not use (18 atoms): 12 s on 4 vCPUs (AMD EPYC).", "r²SCAN+rVV10 single point (18 atoms, 20 k-points, spin-polarised): 28 s on 4 vCPUs (AMD EPYC).", "r²SCAN+rVV10 single point, 12 runs: from 9 s (18 atoms, 80 k-points, light settings) to 2.1 min (36 atoms, 160 k-points, spin-polarised) on 16 vCPUs (AMD EPYC), summing to 7.5 min.", "r²SCAN+rVV10 relaxation (18 atoms, 120 k-points, spin-polarised, 6 steps): 49 s on 16 vCPUs (AMD EPYC).", "r²SCAN+rVV10 single point with band energies, 2 runs (18 atoms, 320 k-points, spin-polarised): 67 s (bands at 41 k-points) and 73 s (bands at 122 k-points) on 16 vCPUs (AMD EPYC).", "Together these used 2.9 vCPU-hours."]}}